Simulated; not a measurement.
{"formula": "Re2C", "space_group": "P6_3/mmc", "property": "the elastic constants, and the bulk, shear and Young's moduli", "method": {"name": "small strains, starting from the crystal as relaxed in r²SCAN+D4", "program": "our DFT code", "run_in": "r²SCAN+D4", "as_run": ["Our DFT code strained the relaxed crystal, in r²SCAN+D4."], "in_general": "The cell is strained slightly along each independent direction, its atoms are relaxed, and the elastic constants are read from the stresses, in the ground state's own method and magnetic order. The moduli are Hill's means for a dense polycrystal at 0 K. They say how a perfect crystal gives at first, and nothing of when it yields or breaks. Our DFT code, VASP or ABINIT gives the forces and stresses, and our own scripts fit the constants to them. Outside our DFT code they also relax the atoms, and they correct VASP's stress for its cutoff."}, "notes": ["Our DFT code strained the relaxed crystal, in r²SCAN+D4."], "structure": {"cell": {"a": 2.841, "c": 9.835}, "sites": [["Re", "4f", "1/3", "2/3", 0.6083], ["C", "2c", "1/3", "2/3", 0.25]], "relaxed_in": "r²SCAN+D4", "starting_structure": "a calculated one from the Materials Project"}, "values": {"bulk_modulus_in_GPa": 431, "shear_modulus_in_GPa": 286, "Young's_modulus_in_GPa": 703}, "notes_on_the_results": {"notes": ["Elastic constants in GPa (atoms relaxed under strains of about 2%, x along a and y in the plane of a and b): C₁₁ = 779, C₁₂ = 239, C₁₃ = 215, C₃₃ = 1008, C₄₄ = 270.", "A polycrystal, by Hill's mean: bulk modulus 431 GPa, shear modulus 286 GPa, Young's modulus 703 GPa, Poisson's ratio 0.23.", "A scan of these strained cells with the program dftd4 found no sharp step in D4."]}, "run_times": {"this_calculation": ["Our DFT code, r²SCAN+D4 relaxation in a fixed cell for the elastic constants, 5 runs (6 atoms, 4,032 k-points): from 10 s (3 steps) to 94 s (4 steps) on 16 vCPUs, summing to 3.5 min.", "dftd4, D4 dispersion coefficients under strain (6 atoms): 1 s on 4 vCPUs (AMD EPYC).", "Together these used 56 vCPU-minutes."]}}